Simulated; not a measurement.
{"formula": "LaSc3Cu8", "space_group": "P3m1", "property": "relaxed structure and formation energy", "method": {"name": "r²SCAN", "program": "dft", "known_error": "On alloys and other crystals with few anions or none in our tests, it missed measured formation enthalpies by 0.05 eV per atom and volumes by 1.5% on average. Its competing phases and elements may have used any of our builds. Put on one zero, their energies agreed within 0.13 meV per atom in nine of ten, but about one magnetic run in fifty ended in another state."}, "notes": ["A learned potential took the relaxation's first steps, and DFT finished it. No distortion of lower symmetry was looked for, except any that an order of spins or orbitals brings, so the crystal may be unstable against one.", "The hull is built from a list of measured and predicted phases of these elements, in the same method. Most of those were relaxed by a learned potential and then loosely by DFT, which in a few left the potential's cell as it was.", "In our tests the cohesive energies of 22 transition metals missed by 0.4 eV per atom on average, and a compound carries its elements' errors in proportion.", "The states at the Fermi level are averaged over about 0.1 eV.", "A label such as Sc1 counts that element's sites, in the structure's order.", "The formation energy is relative to double hcp La, hcp Sc (ferromagnetic in r²SCAN, unlike the real metal; the moments lower that metal by about 40 meV per Sc atom) and fcc Cu.", "Our list of phases has no other structure of this formula, so none was compared."], "structure": {"cell": {"a": 5.098, "c": 8.339}, "sites": [["La", "1a", 0, 0, 0], ["Sc", "1a", 0, 0, 0.4022], ["Sc", "1b", "1/3", "2/3", 0.4888], ["Sc", "1b", "1/3", "2/3", 0.8623], ["Cu", "1c", "2/3", "1/3", 0.4321], ["Cu", "1c", "2/3", "1/3", 0.9362], ["Cu", "3d", 0.4986, 0.5014, 0.1967], ["Cu", "3d", 0.8309, 0.1691, 0.6794]], "relaxed_in": "r²SCAN", "before_relaxation": {"source": "a calculated one from the Alexandria database", "space_group": "P3m1", "cell": {"a": 5.154, "c": 8.402}, "sites": [["La", "1a", 0, 0, 0], ["Sc", "1a", 0, 0, 0.3984], ["Sc", "1b", "1/3", "2/3", 0.4827], ["Sc", "1b", "1/3", "2/3", 0.854], ["Cu", "1c", "2/3", "1/3", 0.4295], ["Cu", "1c", "2/3", "1/3", 0.9322], ["Cu", "3d", 0.4982, 0.5018, 0.1929], ["Cu", "3d", 0.8319, 0.1681, 0.6765]]}}, "values": {"formation_energy_eV_per_atom": -0.178, "energy_above_hull_meV_per_atom": 54, "cohesive_energy_eV_per_atom": 4.11, "band_gap_eV": 0.0, "states_at_fermi_level_per_eV_per_atom": 0.66, "unenhanced_sommerfeld_coefficient_mJ_per_K2_per_mol_of_atoms": 1.55, "density_g_per_cm3": 6.92, "volume_Å3_per_atom": 15.64, "magnetic_order": "none", "dimensions_of_bonding": 3, "is_polar": true, "nearest_neighbours_Å": {"Cu–Cu": 2.46, "Sc–Cu": 2.75, "La–Cu": 2.99}, "neighbours": {"La": "12 Cu (3 at 2.99, 6 at 3.03 and 3 at 3.06 Å) and 4 Sc (3 at 3.16 and 1 at 3.35 Å)", "Sc1": "12 Cu (3 at 2.75, 3 at 2.95 and 6 at 3.07 Å), 3 Sc at 3.03 Å and 1 La at 3.35 Å", "Sc2": "12 Cu (3 at 2.84, 3 at 2.98 and 6 at 3.00 Å) and 4 Sc (3 at 3.03 and 1 at 3.11 Å)", "Sc3": "12 Cu (6 at 2.97, 3 at 3.01 and 3 at 3.15 Å), 1 Sc at 3.11 Å and 3 La at 3.16 Å", "Cu1": "6 Cu (3 at 2.46 and 3 at 2.52 Å) and 6 Sc (3 at 2.95 and 3 at 2.98 Å) [icosahedron]", "Cu2": "6 Cu (3 at 2.59 and 3 at 2.63 Å), 3 La at 2.99 Å and 3 Sc at 3.01 Å [icosahedron]", "Cu3": "6 Cu at 2.46 to 2.63 Å, 4 Sc (1 at 2.84, 2 at 3.07 and 1 at 3.15 Å) and 2 La at 3.03 Å [icosahedron]", "Cu4": "6 Cu (2 at 2.51, 1 at 2.52 and 3 at 2.59 Å), 5 Sc (1 at 2.75, 2 at 2.97 and 2 at 3.00 Å) and 1 La at 3.06 Å [icosahedron]"}, "lowest_mixture_of_other_formulas": [{"formula": "ScCu2", "space_group": "I4/mmm", "share_of_atoms": 0.75, "formation_energy_eV_per_atom": -0.245, "structure_is_from": "the Materials Project"}, {"formula": "LaCu2", "space_group": "P6/mmm", "share_of_atoms": 0.25, "formation_energy_eV_per_atom": -0.195, "structure_is_from": "the Materials Project"}], "energy_above_that_mixture_meV_per_atom": 54}, "notes_on_the_results": {"notes": ["No lower state came from starting with parallel spins."]}, "run_times": {"relaxation_and_ground_state": ["The learned potential PET-MAD, first guess at the structure, which DFT may not use (12 atoms): 10 s on 4 vCPUs (AMD EPYC).", "r²SCAN single point, 5 runs (12 atoms): from 22 s (240 k-points, light settings) to 71 s (240 k-points, spin-polarised, light settings) on 4 vCPUs (Intel Xeon), summing to 3.5 min.", "r²SCAN relaxation (12 atoms, 243 k-points, 5 steps): 11 s on 16 vCPUs (AMD EPYC).", "r²SCAN single point with band energies (12 atoms, 288 k-points, bands at 173 k-points): 48 s on 16 vCPUs (Intel Xeon).", "Together these used 30 vCPU-minutes."]}}